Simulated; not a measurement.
{"formula": "Nb12ZnGa3", "space_group": "Pmmm", "property": "optical response and colour of a metal", "method": {"name": "r²SCAN", "program": "dft", "known_error": "In our tests on 21 metals, its reflectance near 633 nm missed the measured one by 4 percentage points in the median, but by 19 to 28 in copper, TiN and AuAl₂, and in an earlier test by 38 in VN."}, "notes": ["The spectrum is that of independent particles, without local fields or spin–orbit coupling. The free electrons' damping isn't calculated, but taken as 0.1 eV. The transitions between bands are smeared by 0.1 eV, and their lifetimes, which would smooth peaks and dips, are left out.", "A reflectance is a flat surface's at normal incidence, and the colour is that of its mirror reflection in daylight. They and ε are means over polarisations. The film is free-standing and has that mean ε, and the sunlight is AM1.5G. The sphere is far smaller than the wavelength, and a value for a range is a mean over photon energy. The dip is the lowest clear local minimum from 390 to 750 nm, and its place is only rough.", "The lowest plasmon is taken as the first energy at which ε₁ rises through zero with an ε₂ under 2, or under 5 if that zero is sharp. The strongest peak of energy loss can lie far higher. Over 8 eV ε₁ often grazes zero, so the plasmon can be many eV wide, and another zero could have counted. Its energy hasn't been tested against measurement."], "structure": {"cell": {"a": 5.158, "b": 5.158, "c": 10.315}, "sites": [["Nb", "2i", 0.2521, 0, 0], ["Nb", "2j", 0.2488, 0, 0.5], ["Nb", "2r", 0, 0.5, 0.1235], ["Nb", "2r", 0, 0.5, 0.3739], ["Nb", "4v", 0.5, 0.2502, 0.2496], ["Zn", "1f", 0.5, 0.5, 0], ["Ga", "1h", 0.5, 0.5, 0.5], ["Ga", "2q", 0, 0, 0.2507]], "relaxed_in": "r²SCAN", "starting_structure": "a calculated one from the Alexandria database"}, "values": {"unscreened_plasma_energy_of_free_electrons_eV": 3.9, "least_unscreened_plasma_energy_over_polarisations_eV": 3.77, "polarisation_of_plasmon_and_onset": "none, as they are those of the mean ε", "lowest_plasmon_eV": 19.5, "interband_onset_eV": null, "reflectance_percent": {"450 nm": 54, "550 nm": 59, "633 nm": 62, "650 nm": 61}, "permittivity_at_633_nm": {"ε1": -3.5, "ε2": 30}, "dip_in_reflectance": {"wavelength_nm": 470, "reflectance_percent": 53}, "interband_ε2": {"0.5 eV": 139, "0.75 eV": 60, "1 eV": 25, "1.25 eV": 29, "1.5 eV": 31, "2 eV": 29, "3 eV": 22, "5 eV": 10}, "plasmonic_quality_−ε1/ε2_at_633_nm": 0.12, "colour_CIELAB": {"L*": 82, "a*": 2, "b*": 5, "C*": 5}, "sunlight_absorbed_by_an_opaque_piece_percent": 36, "daylight_through_a_10_nm_film_percent": 18, "width_of_hyperbolic_range_eV": 0.0, "absorption_of_a_small_sphere_in_water_um2_per_um3": {"400 to 700 nm": 11, "700 to 1350 nm": 4.5}, "mean_interband_ε2_from_800_to_2500_nm": 48}, "ground_state": {"method": "r²SCAN", "program": "dft", "energy_above_hull_meV_per_atom": 52, "magnetic_order": "none"}, "notes_on_the_results": {"notes": ["The free electrons' plasma energy is 3.90 eV (3.9 along a, 4.0 along b and 3.8 along c). The mean ε₁ first rises through zero at 2.60 eV, but with an ε₂ of 19 that is too damped to count as a plasmon. The lowest zero that is sharp, or has little loss, is the plasmon at 19.50 eV.", "Up to 8 eV, the mean ε₂ of the transitions between bands has a local peak of 9.9 at 6.2 eV. It is already over 1 at 0.3 eV, the lowest energy that is looked at, so no onset is given. A clear window, in which it stays under 1 just above the plasmon, is looked for only where the plasmon lies under 5 eV.", "The absorption of a small sphere of it in water has no strong, clear peak between 0.5 and 5 eV, but rises to 51 μm² per μm³ by 5 eV. The sphere's plasmon needs ε₁ near −3.5 and a small ε₂."]}, "run_times": {"this_property": ["r²SCAN single point with independent-particle optics (16 atoms, 216 k-points, 248 bands, k·p interpolation between the k-points): 4.1 min on 4 vCPUs (AMD EPYC)."]}}